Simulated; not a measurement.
{"material": "ScIr on c-BN(110)", "family": "contacts to nitride semiconductors", "design": {"semiconductor": "c-BN", "face": "(110)", "contact": "ScIr"}, "name": "ScIr on c-BN(110)", "semiconductor": "c-BN", "semiconductor_face": "(110)", "contact": "ScIr", "contact_structure": "relaxed from COD 1537629", "contact_space_group": "Pm-3m", "spin": "none, so any magnetic order is left out", "terminating_element": null, "segregated_element": null, "method": "Periodic cells of alternating semiconductor and contact, each with two interfaces and its own orientation of the contact, which takes the strain. The learned potential PET-MAD chose each cell's endings and arrangement. Our DFT code then relaxed all but the semiconductor's middle in r²SCAN (PAW, 480 eV). A barrier joins r²SCAN's Fermi level to the bulk's HSE06 band edges through the electrostatic potential in that middle, with spin–orbit coupling in the valence edge. It and the interface energy are means of the cell's two interfaces. The interface energy is against the bulk semiconductor and the strained contact, whose strain energy is the learned potential's, at the chemical potentials given, and against the pure element for any added atoms. A relaxation has settled once its forces are under 0.12 eV/Å and the next step promises under 0.03 eV, or once they are under 0.35 eV/Å and two steps have gained under 0.03 eV.", "check_against_measurements": {"summary": "This method failed its comparison with measurements on such contacts. Against published electron barriers of 13 contacts on GaN and AlN, it was 1.16 eV off (root mean square), though studies of n-type and p-type layers differ by more than that among themselves. Within one study, the difference between two contacts was 1.00 eV off, which is worse than the 0.42 eV of predicting none. AlGaN₂, BN, most compounds and interface energies are unchecked. That comparison came before the search was made to favour stoichiometric faces, and a rerun of most of its cases was still worse than predicting none. The calculated gaps of GaN and AlN are 3.15 and 5.61 eV, against a measured 3.43 (Liu et al., MRS Proceedings) and 6.02 (Physical Review B 82, 075208, 2010). So these values are this method's, and aren't known to be a real contact's.", "properties": {}}, "notes": ["every interface is clean and at 0 K; the search lets the outer 3 to 4 Å of each crystal mix, which for a reactive metal can take up most or all of the contact, as that may be only 11 Å thick", "the search is short and can miss the lowest arrangement, and the barriers have no image lowering or band bending", "the k-mesh is shifted to leave out the zone's centre, so states at a band's very edge aren't sampled; a negative barrier means that the Fermi level lies in the band, and its size is rough", "VASP supplied the band edges' small steps from the k-mesh to the true extrema, and the spin–orbit shift"], "caution": "Some of these results are doubtful; see the notes after them.", "electron_barrier_eV": 3.21, "hole_barrier_eV": 2.58, "hse06_band_gap_eV": 5.78, "interface_energy_J_per_m2": 2.68, "values_are": "means over the cells", "cells_without_a_result": 0, "barrier_standard_error_eV": 0.27, "barrier_standard_error_is": "from the 0.27 eV by which such a contact's cells usually scatter", "chemical_potentials_against_the_elements_eV": {"B": -1.32, "N": -1.32, "Sc": -1.14, "Ir": -1.14}, "cells": [{"contact_face": "(110)", "contact_strains_percent": [-2.6, -2.6], "area_angstrom2": 27.7, "formula": "B47Ir10N49Sc12", "electron_barrier_eV": 3.21, "hole_barrier_eV": 2.58, "interface_energy_J_per_m2": 2.68, "rough_electron_barriers_at_the_semiconductors_upper_and_lower_faces_from_the_field_in_its_middle_eV": [3.08, 3.33], "k_mesh": [6, 4, 1], "largest_force_eV_per_angstrom": 0.346, "relaxation_settled": true, "thickest_mixed_layer_angstrom": 1.6, "contact_atoms": 22, "contact_atoms_over_3.6_angstrom_from_the_semiconductors": 13, "structure_from_the_learned_potential": {"lattice_angstrom": [[2.555, 3.613, 0.0], [-5.11, 3.613, 0.0], [1.205, -0.264, 34.293]], "species": ["Ir", "Sc", "Ir", "Sc", "N", "Sc", "Sc", "N", "N", "N", "B", "B", "B", "N", "B", "N", "N", "B", "B", "N", "N", "N", "B", "B", "B", "B", "B", "N", "N", "N", "B", "N", "N", "B", "N", "B", "N", "N", "N", "B", "B", "B", "N", "N", "N", "B", "B", "B", "N", "N", "N", "B", "B", "B", "N", "N", "N", "B", "B", "B", "N", "N", "N", "B", "B", "B", "N", "N", "N", "B", "B", "B", "B", "N", "B", "N", "B", "N", "N", "N", "B", "B", "N", "B", "N", "B", "B", "B", "N", "N", "B", "B", "N", "N", "B", "N", "B", "N", "B", "N", "B", "N", "Ir", "Ir", "Sc", "Sc", "Ir", "Ir", "Sc", "Sc", "Ir", "Ir", "Sc", "Sc", "Ir", "Ir", "Sc", "Sc"], "cartesian_positions_angstrom": [[-2.298, 2.446, -13.62], [-2.32, 5.106, -13.505], [0.176, 0.627, -13.486], [0.166, 3.329, -13.118], [-0.622, 4.984, -11.992], [-3.708, 3.241, -11.369], [-1.4, 1.331, -10.423], [0.138, 2.763, -9.742], [-2.519, 6.26, -9.619], [-2.661, 2.757, -9.589], [1.287, 2.038, -9.362], [-1.276, 5.6, -9.265], [0.026, 3.581, -8.345], [-1.274, 4.483, -8.312], [-2.549, 3.603, -8.312], [-3.83, 4.543, -8.3], [1.281, 4.454, -8.27], [-0.01, 0.052, -8.23], [-1.277, 1.777, -7.041], [-0.01, 2.688, -7.032], [-2.554, 2.702, -7.023], [-2.535, 6.313, -7.0], [1.277, 1.82, -6.984], [-1.264, 5.416, -6.975], [0.002, 3.606, -5.743], [-2.551, 3.608, -5.74], [-0.001, 0.002, -5.721], [-1.275, 4.511, -5.74], [-3.831, 4.512, -5.742], [-1.279, 0.894, -5.739], [-1.279, 1.803, -4.466], [0.0, 2.704, -4.471], [-2.554, 2.711, -4.47], [1.281, 1.807, -4.46], [-2.553, 6.322, -4.462], [-1.274, 5.423, -4.456], [-1.278, 4.517, -3.194], [-3.832, 4.517, -3.194], [-1.278, 0.903, -3.194], [-2.555, 3.613, -3.194], [-5.11, 3.613, -3.194], [0.0, 3.613, -3.194], [-2.555, 2.71, -1.916], [-2.555, 6.323, -1.916], [0.0, 2.71, -1.916], [-1.278, 5.42, -1.916], [1.278, 1.807, -1.916], [-1.278, 1.807, -1.916], [-1.278, 4.517, -0.639], [-3.832, 4.517, -0.639], [-1.278, 0.903, -0.639], [-2.555, 3.613, -0.639], [0.0, 0.0, -0.639], [0.0, 3.613, -0.639], [-2.555, 2.71, 0.639], [-2.555, 6.323, 0.639], [0.0, 2.71, 0.639], [-1.278, 5.42, 0.639], [-3.832, 5.42, 0.639], [-1.278, 1.807, 0.639], [-1.278, 4.517, 1.916], [-3.832, 4.517, 1.916], [-1.278, 0.903, 1.916], [-2.555, 3.613, 1.916], [-5.11, 3.613, 1.916], [0.0, 3.613, 1.916], [-2.555, 2.71, 3.194], [-2.555, 6.323, 3.194], [0.0, 2.71, 3.194], [-1.278, 5.42, 3.194], [1.278, 1.807, 3.194], [-1.278, 1.807, 3.194], [0.006, 0.003, 4.464], [-3.827, 4.521, 4.471], [-2.554, 3.614, 4.456], [-1.276, 4.511, 4.46], [0.005, 3.61, 4.462], [-1.276, 0.903, 4.474], [-2.543, 6.317, 5.746], [-0.003, 2.702, 5.748], [1.282, 1.811, 5.736], [-1.27, 5.409, 5.722], [-2.557, 2.705, 5.74], [-1.281, 1.807, 5.738], [-1.278, 4.508, 6.996], [-2.549, 3.608, 6.994], [-0.01, 3.602, 7.0], [0.006, 0.008, 7.002], [-3.823, 4.518, 7.024], [1.269, 4.497, 7.027], [-1.274, 5.411, 8.271], [1.286, 1.854, 8.279], [-2.539, 6.32, 8.292], [-0.018, 2.673, 8.304], [-1.285, 1.772, 8.311], [-2.551, 2.668, 8.318], [-2.556, 3.719, 9.426], [-1.291, 4.484, 9.481], [0.071, 0.088, 9.478], [-3.801, 4.525, 9.488], [-0.07, 3.631, 9.492], [1.266, 4.419, 9.644], [-1.098, 2.082, 11.528], [-3.85, 3.816, 11.539], [1.337, 2.93, 11.539], [-1.168, 4.784, 11.545], [-2.458, 5.681, 13.81], [0.084, 3.846, 13.815], [-2.457, 2.958, 13.854], [0.082, 1.151, 13.879], [-1.182, 2.06, 16.16], [-3.728, 3.884, 16.145], [-1.177, 4.782, 16.195], [1.378, 2.97, 16.199], [0.124, 3.883, 18.5], [-2.453, 5.722, 18.501], [-2.445, 3.006, 18.482], [0.123, 1.177, 18.525]]}, "structure_relaxed_in_r2scan": {"lattice_angstrom": [[2.555, 3.613, 0.0], [-5.11, 3.613, 0.0], [1.055, -0.313, 34.259]], "species": ["Ir", "Sc", "Ir", "Sc", "N", "Sc", "Sc", "N", "N", "N", "B", "B", "B", "N", "B", "N", "N", "B", "B", "N", "N", "N", "B", "B", "B", "B", "B", "N", "N", "N", "B", "N", "N", "B", "N", "B", "N", "N", "N", "B", "B", "B", "N", "N", "N", "B", "B", "B", "N", "N", "N", "B", "B", "B", "N", "N", "N", "B", "B", "B", "N", "N", "N", "B", "B", "B", "N", "N", "N", "B", "B", "B", "B", "N", "B", "N", "B", "N", "N", "N", "B", "B", "N", "B", "N", "B", "B", "B", "N", "N", "B", "B", "N", "N", "B", "N", "B", "N", "B", "N", "B", "N", "Ir", "Ir", "Sc", "Sc", "Ir", "Ir", "Sc", "Sc", "Ir", "Ir", "Sc", "Sc", "Ir", "Ir", "Sc", "Sc"], "cartesian_positions_angstrom": [[-2.206, 2.474, -13.628], [-2.252, 5.109, -13.556], [0.251, 0.64, -13.536], [0.244, 3.331, -13.176], [-0.538, 5.009, -12.028], [-3.701, 3.243, -11.414], [-1.406, 1.355, -10.436], [0.144, 2.822, -9.724], [-2.53, 6.298, -9.614], [-2.68, 2.784, -9.597], [1.277, 2.077, -9.369], [-1.289, 5.626, -9.273], [0.026, 3.604, -8.35], [-1.274, 4.505, -8.315], [-2.552, 3.629, -8.344], [-3.834, 4.568, -8.318], [1.278, 4.475, -8.266], [-0.013, 0.079, -8.27], [-1.276, 1.808, -7.067], [-0.006, 2.709, -7.032], [-2.559, 2.721, -7.04], [-2.543, 6.342, -7.009], [1.275, 1.84, -7.004], [-1.274, 5.443, -6.99], [0.002, 3.616, -5.758], [-2.551, 3.621, -5.761], [-0.002, 0.017, -5.739], [-1.274, 4.525, -5.745], [-3.831, 4.528, -5.75], [-1.28, 0.91, -5.752], [-1.286, 1.799, -4.476], [-0.008, 2.705, -4.474], [-2.552, 2.72, -4.477], [1.28, 1.811, -4.469], [-2.548, 6.327, -4.47], [-1.27, 5.424, -4.464], [-1.278, 4.517, -3.194], [-3.832, 4.517, -3.194], [-1.278, 0.903, -3.194], [-2.555, 3.613, -3.194], [-5.11, 3.613, -3.194], [0.0, 3.613, -3.194], [-2.555, 2.71, -1.916], [-2.555, 6.323, -1.916], [0.0, 2.71, -1.916], [-1.278, 5.42, -1.916], [1.278, 1.807, -1.916], [-1.278, 1.807, -1.916], [-1.278, 4.517, -0.639], [-3.832, 4.517, -0.639], [-1.278, 0.903, -0.639], [-2.555, 3.613, -0.639], [0.0, 0.0, -0.639], [0.0, 3.613, -0.639], [-2.555, 2.71, 0.639], [-2.555, 6.323, 0.639], [0.0, 2.71, 0.639], [-1.278, 5.42, 0.639], [-3.832, 5.42, 0.639], [-1.278, 1.807, 0.639], [-1.278, 4.517, 1.916], [-3.832, 4.517, 1.916], [-1.278, 0.903, 1.916], [-2.555, 3.613, 1.916], [-5.11, 3.613, 1.916], [0.0, 3.613, 1.916], [-2.555, 2.71, 3.194], [-2.555, 6.323, 3.194], [0.0, 2.71, 3.194], [-1.278, 5.42, 3.194], [1.278, 1.807, 3.194], [-1.278, 1.807, 3.194], [-0.006, 0.004, 4.469], [-3.836, 4.518, 4.47], [-2.558, 3.616, 4.466], [-1.278, 4.515, 4.462], [-0.0, 3.613, 4.469], [-1.283, 0.909, 4.475], [-2.561, 6.334, 5.745], [-0.004, 2.708, 5.747], [1.278, 1.811, 5.746], [-1.285, 5.425, 5.735], [-2.558, 2.71, 5.743], [-1.284, 1.806, 5.756], [-1.285, 4.522, 6.998], [-2.551, 3.616, 7.011], [-0.018, 3.607, 7.026], [-0.001, 0.018, 7.022], [-3.826, 4.524, 7.015], [1.262, 4.508, 7.035], [-1.287, 5.431, 8.287], [1.287, 1.853, 8.311], [-2.544, 6.345, 8.298], [-0.023, 2.679, 8.31], [-1.3, 1.781, 8.33], [-2.564, 2.676, 8.312], [-2.564, 3.711, 9.443], [-1.304, 4.497, 9.464], [0.064, 0.087, 9.523], [-3.807, 4.522, 9.498], [-0.102, 3.604, 9.542], [1.25, 4.444, 9.641], [-1.09, 2.108, 11.48], [-3.884, 3.878, 11.529], [1.316, 2.97, 11.519], [-1.204, 4.836, 11.526], [-2.492, 5.696, 13.797], [0.04, 3.871, 13.783], [-2.497, 2.978, 13.811], [0.047, 1.168, 13.846], [-1.238, 2.047, 16.11], [-3.792, 3.863, 16.099], [-1.236, 4.766, 16.14], [1.319, 2.956, 16.142], [0.06, 3.848, 18.43], [-2.525, 5.689, 18.424], [-2.514, 2.97, 18.432], [0.052, 1.149, 18.474]]}}], "notes_on_the_results": {"known_limit": "This design's search didn't favour stoichiometric faces.", "notes": ["in cell 1 one or more of the contact's atoms have at least four N neighbours, as in their nitride, which the mixed layer's thickness can miss; the barrier is that of this reacted interface", "the chemical potentials given are in the middle of the range that the two crystals allow; the search could add or remove atoms at those, as if from a reservoir, and the interface energy includes what that gained; had the two crystals been their only source, with pure elements left over, the same cells would give about 4.1 J/m², or less if those elements reacted in turn", "in its cell the two crystals have mixed, so the interface isn't abrupt: the barrier there is that of the mixed layer found, and not of the contact's own crystal and face, and the interface energy includes the heat of that reaction, as far as this thin cell and short search let it go"]}, "run_times": ["structure search with the learned potential PET-MAD (118 atoms): 466 s on 16 vCPUs (Intel Xeon).", "r²SCAN relaxation in our DFT code (118 atoms): 109 s on 16 vCPUs (AMD EPYC).", "r²SCAN single point in our DFT code (118 atoms): 125 s on 16 vCPUs (AMD EPYC)."]}